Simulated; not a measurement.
{"material": "amorphous SiO₂/largely crystalline HfO₂ with an oxide layer of 75% In and 25% Mg", "family": "dipole layers between amorphous silica and largely crystalline hafnia", "design": {"dopant": "Mg", "codopant": "In", "share": 75}, "added_cations_1e14_per_cm2": {"In": 5.44, "Mg": 1.81}, "method": "Learned potentials made this structure. NEP89 quenched the two films, and PET-MAD relaxed them, and then, with every mass set to 25 u, melted the middle of the stack at 5000 K, held it at 3200 K for 4.5 ps, cooled it to 1400 K in 9 ps and then to 100 K, and relaxed it. r²SCAN at 500 eV (PAW, Γ point, dipole correction) then relaxed it for up to 12 steps, towards 0.12 eV/Å. Atoms tagged 0 stayed where the potentials put them, and those tagged 2 moved as one body. The undoped stacks' and crystalline oxides' values were calculated beforehand in the DFT code, with the same PAW files. A threshold shift is the vacuum step of a blank, which is the same stack with a layer of HfO₂, less this stack's.", "check_against_measurements": "This method missed its check: for six elements, differences between mean shifts were 0.32 V off, where 0.25 was allowed and predicting no change gives 0.44. That supports a large change's direction, and not its size. The other quantities are unchecked. No measured shift was compared for In.", "limits": "There is no silicon channel, gate metal or fixed charge, and the layer was put at the interface by hand. The potentials have no explicit long-range electrostatics. PET-MAD's energies favour large dipoles more than r²SCAN's do, so it probably exaggerates differences between layers. The slab's free faces can set its gap. The melt's height is fixed by an assumed volume for each oxide, which the added thickness mostly repeats.", "note": "This is one small glass. Its step scatters from glass to glass by 0.6 to 1.2 V, depending on the layer, so only the mean of many is a prediction. A state's shares are as the DFT code divides it among the atoms, and another division would give other shares.", "zero_of_the_shifts": "The blank only adds HfO₂ to HfO₂, which should shift nothing, yet its vacuum step lies 0.26 ± 0.05 V from that of the stack with no layer, for an unknown cause. So the zero of these shifts is unsure by about that much, and those from the blank were mostly more negative than the measured ones.", "threshold_shift_of_all_cells_V": {"mean": -0.276, "standard_error": 0.065, "cells": 128, "mean_from_the_stack_with_no_layer": -0.012}, "r2SCAN": {"vacuum_step_hafnia_less_silica_eV": -1.336, "slab_gap_eV": 2.931, "highest_filled_state_shares": {"O": 0.95, "Si": 0.0, "Hf": 0.03, "In": 0.01, "Mg": 0.01}, "lowest_empty_state_shares": {"O": 0.58, "Si": 0.03, "Hf": 0.04, "In": 0.33, "Mg": 0.02}, "threshold_shift_V": 0.588, "largest_force_left_eV_per_angstrom": 0.102, "dopants": {"In": {"effective_coordination_number": 4.97, "oxygen_bond_angstrom": 2.149, "share_of_its_oxygens_on_Si": 0.35, "share_of_its_oxygens_on_Hf": 0.55}, "Mg": {"effective_coordination_number": 4.25, "oxygen_bond_angstrom": 2.044, "share_of_its_oxygens_on_Si": 0.22, "share_of_its_oxygens_on_Hf": 0.67}}, "Si_O_Si_bridges": 41, "oxygens_on_one_Si": 14, "O_O_bonds": 0}, "structure_from_the_learned_potentials": {"cell_angstrom": [10.5, 10.5, 29.0], "elements": "O Si Si O Si Si O O O O O O O O Si Si O Si O O Si O Si O O O O O O O O O Si Si Si Si O Si O O O O O O O O O Si Si Si O O Si O Si Si Si O O Si O Si O O O O O O O O Si O O O O Hf O Hf Hf O O Hf O O Hf O O O O O O O O O Hf O O O O Hf Hf O Hf Hf Hf O O Hf O Hf O O Hf Hf Hf O Hf O Hf Hf O Hf O O O O O O O O O O O O Hf O O Hf O O Hf Hf O O O O O In O O O O O O In In In In In O O Mg Mg", "tags": "0011110101001001111010101000011110000011100111111000010001011110000010012121122121112112222211121212122112222122222112121111111221211112222112121111111111111111111", "positions_angstrom": [[3.792, 8.636, 7.767], [7.759, 6.128, 6.034], [9.755, 1.137, 9.55], [7.819, 8.257, 14.797], [10.44, 8.774, 9.011], [1.584, 10.262, 10.889], [2.529, 9.743, 5.838], [4.165, 5.067, 9.949], [0.84, 8.974, 7.641], [9.666, 7.349, 9.136], [9.82, 1.981, 8.169], [0.315, 0.647, 6.149], [1.014, 8.887, 10.24], [5.934, 2.507, 5.743], [5.158, 8.145, 8.508], [6.531, 8.607, 13.82], [7.918, 3.988, 12.002], [3.135, 1.395, 9.118], [10.028, 5.635, 12.777], [5.305, 6.587, 8.126], [1.266, 9.417, 13.949], [7.894, 6.068, 7.645], [4.618, 6.432, 14.68], [7.062, 10.428, 5.698], [6.503, 2.956, 9.89], [6.581, 5.103, 5.586], [7.075, 1.338, 7.895], [5.059, 8.904, 5.46], [7.426, 7.683, 5.625], [5.345, 8.403, 10.082], [2.996, 0.296, 10.308], [6.934, 9.04, 12.272], [7.957, 3.468, 10.459], [0.003, 4.905, 6.172], [1.467, 10.311, 6.922], [2.9, 5.617, 5.967], [6.392, 8.9, 7.765], [5.436, 4.038, 6.051], [3.827, 3.514, 12.037], [5.361, 1.702, 13.685], [8.793, 2.068, 10.45], [0.161, 3.307, 6.019], [8.515, 2.015, 5.846], [4.965, 4.865, 14.471], [1.783, 9.986, 12.463], [0.553, 0.976, 10.535], [2.772, 2.872, 9.666], [9.015, 4.367, 13.138], [6.11, 1.518, 9.177], [7.073, 1.446, 6.277], [10.377, 5.223, 7.771], [4.625, 1.343, 8.475], [3.629, 8.592, 6.131], [8.651, 4.745, 9.696], [6.535, 8.962, 6.126], [9.963, 1.967, 6.549], [4.356, 5.309, 8.39], [2.966, 6.514, 14.364], [9.2, 5.596, 5.451], [3.113, 4.087, 10.716], [6.294, 0.352, 10.31], [5.817, 9.541, 11.147], [9.418, 10.063, 9.168], [1.372, 5.433, 5.499], [4.016, 4.548, 5.38], [2.956, 5.472, 7.592], [5.168, 4.098, 7.666], [2.117, 0.875, 7.996], [0.372, 2.727, 16.255], [3.246, 7.139, 5.559], [9.157, 5.873, 8.624], [9.858, 3.026, 13.515], [4.211, 7.458, 23.62], [4.69, 2.346, 16.13], [0.713, 10.272, 23.576], [6.118, 10.223, 19.417], [2.739, 1.661, 18.642], [0.713, 3.652, 22.086], [4.213, 8.904, 22.098], [0.37, 0.907, 18.924], [5.965, 5.067, 21.604], [4.261, 2.929, 18.096], [7.764, 6.249, 19.124], [4.195, 9.58, 19.921], [4.212, 3.651, 22.088], [0.563, 7.96, 13.778], [5.618, 1.599, 18.765], [5.965, 10.317, 21.614], [0.712, 5.018, 23.56], [7.71, 10.271, 23.575], [7.715, 5.018, 23.561], [2.463, 5.066, 21.605], [7.639, 3.793, 19.996], [5.795, 9.851, 14.635], [2.322, 10.355, 19.456], [7.71, 2.214, 23.616], [2.469, 4.007, 17.625], [7.71, 7.458, 23.619], [5.94, 8.916, 17.937], [5.962, 6.314, 23.19], [4.032, 3.223, 13.942], [4.211, 2.212, 23.619], [0.713, 8.905, 22.101], [0.808, 2.093, 14.472], [6.402, 1.547, 15.49], [2.463, 2.537, 21.803], [9.463, 7.791, 21.809], [7.712, 8.905, 22.099], [9.461, 10.318, 21.619], [7.489, 2.585, 18.267], [5.962, 7.791, 21.808], [2.462, 10.318, 21.616], [9.462, 6.312, 23.191], [9.461, 1.07, 23.2], [2.462, 6.313, 23.19], [0.451, 6.337, 19.311], [0.884, 2.695, 18.265], [0.712, 2.214, 23.615], [9.408, 10.039, 19.449], [5.962, 1.066, 23.197], [8.354, 4.997, 14.488], [9.358, 5.164, 19.534], [10.403, 5.973, 16.123], [7.22, 0.451, 16.852], [0.743, 3.804, 19.933], [4.395, 6.545, 19.33], [7.704, 9.069, 20.038], [9.462, 2.539, 21.805], [4.216, 10.27, 23.572], [2.37, 6.653, 17.53], [4.214, 5.017, 23.561], [0.72, 9.097, 19.989], [4.907, 6.902, 16.164], [9.374, 3.709, 18.076], [6.008, 5.37, 19.526], [9.463, 5.066, 21.603], [5.961, 2.538, 21.804], [7.711, 3.653, 22.086], [2.463, 7.792, 21.808], [4.198, 3.949, 19.917], [4.018, 0.011, 13.748], [2.462, 1.068, 23.198], [9.412, 8.917, 17.715], [0.712, 7.458, 23.62], [4.526, 9.794, 12.061], [2.393, 9.217, 17.856], [7.651, 2.894, 16.187], [1.937, 5.344, 16.01], [5.488, 7.372, 13.654], [2.002, 4.019, 14.344], [2.707, 9.343, 14.702], [1.834, 4.971, 11.126], [2.727, 1.58, 14.023], [8.046, 1.011, 19.353], [4.118, 7.945, 17.741], [2.488, 5.47, 19.454], [9.391, 6.897, 14.502], [1.605, 5.823, 12.92], [0.677, 7.846, 17.877], [5.985, 4.096, 17.982], [0.347, 0.124, 14.527], [7.565, 9.03, 16.771], [9.211, 4.128, 16.094]]}, "structure_after_r2SCAN": {"cell_angstrom": [10.5, 10.5, 29.0], "elements": "O Si Si O Si Si O O O O O O O O Si Si O Si O O Si O Si O O O O O O O O O Si Si Si Si O Si O O O O O O O O O Si Si Si O O Si O Si Si Si O O Si O Si O O O O O O O O Si O O O O Hf O Hf Hf O O Hf O O Hf O O O O O O O O O Hf O O O O Hf Hf O Hf Hf Hf O O Hf O Hf O O Hf Hf Hf O Hf O Hf Hf O Hf O O O O O O O O O O O O Hf O O Hf O O Hf Hf O O O O O In O O O O O O In In In In In O O Mg Mg", "tags": "0011110101001001111010101000011110000011100111111000010001011110000010012121122121112112222211121212122112222122222112121111111221211112222112121111111111111111111", "positions_angstrom": [[3.792, 8.636, 7.767], [7.759, 6.128, 6.034], [9.711, 1.147, 9.552], [7.518, 8.248, 14.832], [10.427, 8.784, 9.001], [1.536, 10.291, 10.892], [2.529, 9.743, 5.838], [4.108, 5.088, 9.947], [0.84, 8.974, 7.641], [9.66, 7.356, 9.131], [9.82, 1.981, 8.169], [0.315, 0.647, 6.149], [0.994, 8.915, 10.231], [5.934, 2.507, 5.743], [5.158, 8.145, 8.508], [6.266, 8.619, 13.83], [7.731, 4.038, 11.934], [3.126, 1.422, 9.108], [9.822, 5.686, 12.74], [5.305, 6.587, 8.126], [1.046, 9.458, 13.943], [7.894, 6.068, 7.645], [4.297, 6.471, 14.669], [7.062, 10.428, 5.698], [6.445, 2.958, 9.855], [6.581, 5.103, 5.586], [7.075, 1.338, 7.895], [5.059, 8.904, 5.46], [7.426, 7.683, 5.625], [5.308, 8.398, 10.081], [2.939, 0.366, 10.33], [6.788, 9.019, 12.312], [7.888, 3.485, 10.418], [0.003, 4.905, 6.172], [1.467, 10.311, 6.922], [2.9, 5.617, 5.967], [6.392, 8.9, 7.765], [5.436, 4.038, 6.051], [3.604, 3.576, 12.03], [5.064, 1.714, 13.635], [8.728, 2.083, 10.426], [0.161, 3.307, 6.019], [8.515, 2.015, 5.846], [4.655, 4.907, 14.473], [1.734, 9.962, 12.468], [0.48, 0.988, 10.574], [2.732, 2.906, 9.6], [8.801, 4.424, 13.082], [6.099, 1.504, 9.173], [7.073, 1.446, 6.277], [10.377, 5.223, 7.771], [4.625, 1.343, 8.475], [3.629, 8.592, 6.131], [8.635, 4.743, 9.682], [6.535, 8.962, 6.126], [9.963, 1.967, 6.549], [4.356, 5.309, 8.39], [2.66, 6.555, 14.292], [9.2, 5.596, 5.451], [2.993, 4.132, 10.654], [6.264, 0.343, 10.317], [5.728, 9.547, 11.151], [9.4, 10.07, 9.151], [1.372, 5.433, 5.499], [4.016, 4.548, 5.38], [2.956, 5.472, 7.592], [5.168, 4.098, 7.666], [2.117, 0.875, 7.996], [0.006, 2.728, 16.195], [3.246, 7.139, 5.559], [9.157, 5.873, 8.624], [9.639, 3.077, 13.422], [3.755, 7.42, 23.576], [4.34, 2.321, 16.073], [0.257, 10.234, 23.531], [5.672, 10.225, 19.397], [2.302, 1.644, 18.582], [0.257, 3.614, 22.041], [3.757, 8.866, 22.054], [-0.073, 0.904, 18.9], [5.509, 5.029, 21.56], [3.84, 2.902, 18.045], [7.337, 6.212, 19.074], [3.735, 9.541, 19.863], [3.756, 3.613, 22.044], [0.293, 8.04, 13.779], [5.178, 1.585, 18.724], [5.509, 10.279, 21.57], [0.256, 4.98, 23.516], [7.254, 10.233, 23.531], [7.259, 4.981, 23.516], [2.007, 5.028, 21.56], [7.205, 3.759, 19.948], [5.533, 9.886, 14.606], [1.855, 10.346, 19.407], [7.254, 2.176, 23.572], [2.059, 4.017, 17.586], [7.254, 7.42, 23.575], [5.489, 8.99, 17.864], [5.506, 6.276, 23.146], [3.765, 3.245, 13.933], [3.754, 2.174, 23.574], [0.257, 8.868, 22.057], [0.541, 2.145, 14.42], [6.07, 1.523, 15.446], [2.007, 2.499, 21.759], [9.007, 7.753, 21.765], [7.256, 8.867, 22.055], [9.005, 10.28, 21.575], [7.069, 2.548, 18.207], [5.506, 7.753, 21.763], [2.006, 10.28, 21.572], [9.006, 6.274, 23.146], [9.005, 1.032, 23.155], [2.006, 6.275, 23.146], [0.023, 6.29, 19.264], [0.468, 2.678, 18.219], [0.256, 2.176, 23.571], [8.957, 10.039, 19.419], [5.506, 1.028, 23.153], [8.109, 5.037, 14.417], [8.923, 5.124, 19.496], [10.08, 6.021, 16.109], [6.881, 0.509, 16.888], [0.289, 3.76, 19.893], [3.99, 6.53, 19.293], [7.251, 9.046, 19.985], [9.005, 2.501, 21.761], [3.76, 10.232, 23.528], [1.975, 6.679, 17.522], [3.757, 4.979, 23.517], [0.263, 9.07, 19.944], [4.506, 6.929, 16.167], [8.954, 3.682, 18.021], [5.589, 5.332, 19.48], [9.007, 5.028, 21.559], [5.504, 2.5, 21.76], [7.255, 3.615, 22.042], [2.007, 7.754, 21.764], [3.76, 3.916, 19.866], [3.724, 0.035, 13.666], [2.006, 1.03, 23.154], [8.981, 8.922, 17.689], [0.256, 7.42, 23.575], [4.422, 9.811, 12.033], [1.917, 9.236, 17.803], [7.266, 2.918, 16.107], [1.62, 5.402, 15.976], [5.194, 7.409, 13.661], [1.732, 4.05, 14.334], [2.456, 9.422, 14.756], [1.686, 5.012, 10.999], [2.446, 1.624, 13.92], [7.588, 1.008, 19.372], [3.685, 7.982, 17.732], [2.079, 5.457, 19.419], [9.138, 6.956, 14.471], [1.396, 5.757, 12.838], [0.232, 7.818, 17.842], [5.565, 4.063, 17.929], [0.087, 0.189, 14.388], [7.161, 9.049, 16.768], [8.845, 4.131, 16.049]]}, "run_times": ["melt and quench of 2 cells with the learned potential PET-MAD, 64 runs (163 atoms): 2,043 to 5,865 s each on 4 vCPUs (AMD EPYC, Intel Xeon).", "r²SCAN relaxation, 128 runs (163 atoms): 87 to 713 s each on 16 vCPUs (AMD EPYC, Intel Xeon).", "HSE06 single point, 4 runs (163 atoms): 634 to 851 s each on 16 vCPUs (AMD EPYC, Intel Xeon)."]}